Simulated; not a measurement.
{"formula": "Cs2BaPu2O7", "space_group": "I4/mmm", "property": "orbital make-up of the electronic states", "method": {"name": "r²SCAN+U (U = 1 eV on Pu), with Löwdin's projections of the states", "program": "dft", "known_error": "We haven't tested it with a U on an f shell, and without a U another choice of orbitals often changes a share by 10 to 60% of itself, and typically moves a centre by 0.1 eV, or by 0.3 for an early metal's d and 0.7 for a metal's p."}, "notes": ["The DFT code projects the states on free atoms' orbitals, made orthogonal by Löwdin's method, and our own script averages over energy, so counts and shares are approximate.", "A shell's centre is the mean energy of the middle 80% of its filled states, over all its element's atoms, and its marks are the means around their 10% and 90% points. Its count includes its share of the bonds, so a formally empty shell has one too.", "What a shell has below the lowest energy that is counted, as in the 2s bands of N, O and F, is left out, so its count can be short.", "Energies are from the valence-band top, and states are counted down to −12 eV, or −17 for Cs 5p and Ba 5p. A shell may have gaps between its marks, so its centre is a mean and needn't be a level. Weight in a distant band can pull a mark far out, and the centre too.", "The U lowers the filled states of the shell that it acts on and raises the empty ones, so these figures depend on its size.", "In reality the 5f states of Pu are much changed by spin–orbit coupling and by correlation, which are left out, so their figures are only a rough guide.", "The shares of the highest filled and the lowest empty state are means over any states that are degenerate with them. Those within 0.3 eV can differ, since a flatter band nearby can outweigh that state.", "The rest of the states lies in shells that aren't named, such as most elements' outer s, or in no orbital, as between the atoms. Most metals' empty p shells aren't projected on, so their neighbours' counts and shares take in part of that weight.", "The empty d shell of Ba is projected on for the shares, and not for the counts.", "The empty d shell of Cs isn't projected on, so the other atoms' shares take in part of that weight.", "The d shells of Ba and Pu are wide enough to take in part of the neighbours' states, so their weight in the filled states can be too high.", "These states are calculated without spin–orbit coupling, which would split Ba 5p and Cs 5p.", "The remaining notes are on the crystal's structure and ground state.", "r²SCAN+U can choose the wrong magnetic order, or give one to a crystal that really has none."], "caution": "The crystal's structure or ground state is in some doubt; see the notes after the results.", "values": {"filled_shells": {"Cs 5p": {"electrons_per_atom": 5.9, "centre_eV": -7.55, "lower_mark_eV": -8.0, "upper_mark_eV": -6.8}, "Ba 5p": {"electrons_per_atom": 5.9, "centre_eV": -11.33, "lower_mark_eV": -11.4, "upper_mark_eV": -10.5}, "Pu 6d": {"electrons_per_atom": 1.6, "centre_eV": -3.22, "lower_mark_eV": -6.3, "upper_mark_eV": -2.0}, "Pu 5f": {"electrons_per_atom": 4.7, "centre_eV": -1.75, "lower_mark_eV": -3.0, "upper_mark_eV": -0.3}, "O 2p": {"electrons_per_atom": 4.8, "centre_eV": -2.23, "lower_mark_eV": -3.8, "upper_mark_eV": -0.8}}, "shares_within_0.3_eV_of_the_valence_band_top_percent": {"Pu 5f": 49, "O 2p": 46, "Pu 6d": 1, "Ba 5d": 1, "the rest": 3}, "shares_within_0.3_eV_of_the_conduction_band_bottom_percent": {"Pu 5f": 87, "O 2p": 9, "Pu 6d": 1, "the rest": 3}, "shares_of_the_highest_filled_state_percent": {"O 2p": 51, "Pu 5f": 45, "Pu 6d": 1, "the rest": 3}, "shares_of_the_lowest_empty_state_percent": {"Pu 5f": 94, "O 2p": 3, "Ba 5d": 1, "the rest": 2}}, "structure": {"cell": {"a": 4.379, "c": 23.559}, "sites": [["Cs", "4e", 0, 0, 0.1916], ["Ba", "2a", 0, 0, 0], ["Pu", "4e", 0, 0, 0.4088], ["O", "2b", 0, 0, 0.5], ["O", "4e", 0, 0, 0.3253], ["O", "8g", 0, 0.5, 0.0833]], "relaxed_in": "r²SCAN+U (U = 1 eV on Pu)", "starting_structure": "a calculated one from the Alexandria database"}, "ground_state": {"method": "r²SCAN+U", "program": "dft", "energy_above_hull_meV_per_atom": 0, "magnetic_order": "antiferromagnetic"}, "notes_on_the_results": {"notes": ["The highest energy at which Cs 5p holds most of the states is −7.17 eV, and the next band begins 2.90 eV above that. The highest energy at which Ba 5p holds most of the states is −11.12 eV, and the next band begins 2.90 eV above that.", "The remaining notes are on the crystal's structure and ground state.", "The ground state's moments on plutonium are the spins alone, without the orbital moments that spin–orbit coupling brings. The real moments on plutonium, and their order, may be quite different, or they may vanish.", "An order of the f orbitals shifts atoms by up to 0.04 Å, which is averaged out in the structure that is given.", "The electrons with a U may settle in several states, and the search for others didn't end, so a lower one may have been missed."]}, "run_times": {"this_property": ["r²SCAN+U single point with density of states, 2 runs (48 atoms, 75 k-points, 500-point k-mesh for the density of states, spin-polarised): 4.2 to 8.9 min each on 16 vCPUs.", "Of these, the runs added for the analysis of the shells (methods run: r²SCAN+U) used 67 vCPU-minutes.", "Of these, the runs added for the analysis of the band edges (methods run: r²SCAN+U) used 2.4 vCPU-hours.", "A calculation may also rest on runs that weren't added for it."]}}